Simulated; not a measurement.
{"formula": "Sn2OF2", "space_group": "C2/m", "property": "refractive index and optical absorption", "method": {"name": "r²SCAN+rVV10 by independent particles, moved to HSE06's gap, without excitons, local fields, phonons or spin–orbit coupling", "program": "dft", "known_error": "In our tests on 54 crystals with direct gaps over 1.2 eV, it missed the refractive index measured below the gap by 3% on average, while Abbe numbers were about a quarter too high, and absorption near the edge was often only half the measured."}, "notes": ["Local fields would lower the index and the absorption most for light polarised perpendicular to its layers. In our tests on four layered semiconductors, that index less the one within the layers was 0.2 to 0.6 too high, so a large birefringence may be half the real one, and a small one many times too small or of the wrong sign.", "The onsets share the error of HSE06's gap. In our tests on 31 oxides and halides of Zn, Cd, Ga, In, Ge, Sn or Sb, HSE06's gap was nearly always narrower than the measured one, by 0.55 eV on average.", "Coordinates of k are in the reciprocal axes of the conventional cell.", "The remaining notes are on the crystal's structure and ground state.", "A crystal with this formula and space group has been made, but this one began from another, predicted structure, and needn't have the same arrangement of atoms.", "The gap in r²SCAN+rVV10 is typically 20 to 30% too narrow, by our tests."], "caution": "The crystal's structure or ground state is in some doubt; see the notes after the results.", "structure": {"cell": {"a": 11.638, "b": 4.373, "c": 8.321, "beta": 121.82}, "sites": [["Sn", "4i", 0.0711, 0, 0.3683], ["Sn", "4i", 0.3129, 0, 0.8766], ["O", "4i", 0.1208, 0, 0.6482], ["F", "4i", 0.2352, 0, 0.0686], ["F", "4i", 0.3542, 0, 0.5553]], "relaxed_in": "r²SCAN+rVV10", "starting_structure": "a calculated one from the Alexandria database"}, "values": {"refractive_index_at_long_wavelengths": 2.13, "electronic_permittivity": 4.55, "refractive_index_at_589_nm": 2.26, "refractive_index_at_589_nm_by_polarisation": {"nearly perpendicular to the ab plane": 2.23, "along b": 2.28, "at 9° from a": 2.28}, "birefringence_at_long_wavelengths": 0.034, "birefringence_at_589_nm": 0.043, "abbe_number": 11, "onset_of_direct_absorption_at_1_per_μm_eV": 3.44, "onset_above_band_gap_eV": 0.32, "onset_of_direct_absorption_at_10_per_μm_eV": 3.54, "direct_absorption_at_589_nm_per_μm": 0, "efficiency_of_an_ideal_solar_cell_0.5_μm_thick_by_direct_absorption_percent": 1.4}, "ground_state": {"method": "r²SCAN+rVV10", "program": "dft", "energy_above_hull_meV_per_atom": 83, "magnetic_order": "none"}, "notes_on_the_results": {"notes": ["Every transition is moved up by 0.52 eV, which makes the least direct gap 3.37 eV, as in HSE06. The band gap in HSE06 is 3.12 eV, and without phonons nothing is absorbed between the two.", "The transition across r²SCAN+rVV10's least direct gap, at a point near k = (0, 0.31, 0), is weak: its Kane energy 2|p|²/m is 0.12 eV, as a mean over polarisations. The first transition at that point whose mean Kane energy is 1 eV or more lies 0.82 eV higher.", "Some polarisation reaches 1 per μm at 3.42 eV, and at 3.58 eV all of them do, a spread of 0.16 eV. The first polarisation lies at 9° from c and the last nearly perpendicular to the bc plane, 85° apart.", "Up to 10 eV, the mean ε₂, smoothed by 0.1 eV, has a peak of 8.0 at 4.9 eV.", "Sunlight (AM1.5G) offers 1.3 mA/cm² above the band gap of 3.12 eV, of which a film 500 nm thick on a mirror, with no reflection at its front, absorbs 0.6 by direct transitions. With only the radiative loss of a perfect absorber with that gap, a film's efficiency would be 1.4%.", "The remaining notes are on the crystal's structure and ground state.", "Another structure of this formula, a measured one (COD 2106752) in space group C2/m too but with its atoms arranged differently, lies 68 meV per atom below the crystal."]}, "run_times": {"this_property": ["HSE06 single point with band energies (10 atoms, 72 k-points, bands at 5 k-points): 19 s on 16 vCPUs (AMD EPYC).", "r²SCAN+rVV10 single point with independent-particle optics (10 atoms, 108 k-points, 85 bands, k·p interpolation between the k-points): 34 s on 4 vCPUs (AMD EPYC).", "r²SCAN+rVV10 single point with independent-particle optics (10 atoms, 108 k-points, 1 k-point for the optics, 18 empty bands): 31 s on 4 vCPUs (AMD EPYC).", "Together these used 9.4 vCPU-minutes."]}}